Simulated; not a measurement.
{"formula": "BaSrLaBiO6", "space_group": "P-1", "property": "surface energy and band edges", "of": {"face": "(1 -1 2)", "termination": "2 O, with O at 0.14 Å beneath it as cut"}, "method": {"name": "r²SCAN on a slab, with HSE06 for the band edges that are marked so", "program": "dft", "known_error": "In our tests on ten faces, ionisation energies were on average 0.4 eV off in HSE06 and 0.8 in r²SCAN, and up to 1.1 and 1.7 too low (MgO), and seven faces' affinities 0.3 and 0.4 eV off on average, and up to 0.9 and 1.2; the surface energy is untested."}, "notes": ["The band edges are the crystal's own, and leave out the face's states in the gap.", "The slab is bare and stoichiometric. A learned potential (PET-OMat) chose its cut and starting positions, from which r²SCAN relaxed it, with its middle held. A reconstruction may have been missed.", "The remaining notes are on the crystal's structure and ground state.", "The gap in r²SCAN is typically 20 to 30% too narrow, by our tests."], "caution": "The crystal's structure or ground state is in some doubt; see the notes after the results.", "values": {"surface_energy_J_per_m2": 0.92, "ionisation_energy_eV": 5.92, "electron_affinity_eV": 3.33, "ionisation_energy_hse06_eV": 6.56, "electron_affinity_hse06_eV": 3.05, "gap_at_face_eV": 1.81, "filled_surface_states_above_valence_top_eV": 0.45, "empty_surface_states_below_conduction_bottom_eV": 0.33, "tensile_surface_stress_averaged_over_directions_N_per_m": 0.5, "outer_atoms_move_out_from_slab_middle_A": {"O": -0.41}}, "structure": {"cell": {"a": 6.12, "b": 6.2, "c": 8.705, "alpha": 90.3, "beta": 90.54, "gamma": 89.92}, "sites": [["Ba", "2i", 0.0079, 0.5333, 0.75], ["Sr", "2i", 0.4875, 0.0401, 0.7519], ["La", "1a", 0, 0, 0], ["La", "1h", 0.5, 0.5, 0.5], ["Bi", "1b", 0, 0, 0.5], ["Bi", "1e", 0.5, 0.5, 0], ["O", "2i", 0.1003, 0.0134, 0.2669], ["O", "2i", 0.1987, 0.2705, 0.547], ["O", "2i", 0.2244, 0.303, 0.9627], ["O", "2i", 0.2728, 0.8033, 0.5547], ["O", "2i", 0.3138, 0.7807, 0.947], ["O", "2i", 0.4237, 0.5462, 0.234]], "relaxed_in": "r²SCAN", "starting_structure": "a calculated one from the Materials Project", "slab": {"atoms": 120, "thickness_A": 18.4, "surface_cell": {"a": 8.72, "b": 12.33, "gamma": 89.9}}}, "ground_state": {"method": "r²SCAN", "program": "dft", "energy_above_hull_meV_per_atom": 11, "magnetic_order": "none"}, "notes_on_the_results": {"notes": ["The cut breaks 5.6 Ba–O (2.68 to 3.12 Å), 3.7 Bi–O (2.12 to 2.13 Å), 3.7 La–O (2.38 to 2.40 Å) and 3.7 Sr–O (2.88 to 3.08 Å) bonds per nm², besides 1.9 Ba–O (3.51 Å) and 1.9 Sr–O (3.21 Å) contacts, for the two new faces together.", "The values leave out spin–orbit coupling, which takes the crystal's gap from 2.59 to 2.58 eV, and can move both band edges.", "Another cut of this face gives 0.89 J/m².", "The remaining notes are on the crystal's structure and ground state.", "Learned potentials relaxed some other structures of this formula and put them higher, and DFT didn't calculate them, so one may still be lower."]}, "run_times": {"this_property": ["The learned potential PET-OMat, first guess at the structure, which DFT may not use (20 atoms): 9 s on 4 vCPUs (AMD EPYC).", "The learned potential PET-OMat, screening and relaxations of candidate slabs, 3 runs (at most 128 atoms): from 2.8 min (1 face) to 16 min (15 faces) on 16 vCPUs (AMD EPYC), summing to 22 min.", "r²SCAN relaxation in a fixed cell (80 atoms, 4 k-points, cell with vacuum, 9 steps): 65 s on 16 vCPUs (AMD EPYC).", "r²SCAN relaxation in a fixed cell, 2 runs (40 atoms, 9 k-points, cell with vacuum, 6 steps): 93 s to 2.4 min each on 4 vCPUs (Intel Xeon).", "r²SCAN single point, 5 runs: from 21 s (20 atoms, 48 k-points) to 90 s (80 atoms, 6 k-points, cell with vacuum) on 4 vCPUs, summing to 4.8 min.", "r²SCAN relaxation in a fixed cell, 7 runs (cell with vacuum): from 26 s (40 atoms, 6 k-points, 6 steps) to 1.8 min (120 atoms, 4 k-points, 9 steps) on 16 vCPUs (AMD EPYC), summing to 7.2 min.", "r²SCAN single point, 15 runs: from 6 s (20 atoms, 48 k-points) to 3.9 min (60 atoms, 63 k-points, cell with vacuum) on 16 vCPUs, summing to 14 min.", "r²SCAN single point, 3 runs (40 atoms, 4 k-points, cell with vacuum): 25 to 26 s each on 4 vCPUs (AMD EPYC), summing to 77 s.", "r²SCAN single point with band energies, 5 runs (cell with vacuum): from 65 s (60 atoms, 16 k-points, bands at 20 k-points) to 2.9 min (120 atoms, 6 k-points, bands at 17 k-points) on 16 vCPUs (AMD EPYC), summing to 8.8 min.", "r²SCAN single point with band energies, 2 runs (20 atoms, bands at 1 k-point): 12 s (24 k-points) and 23 s (36 k-points) on 4 vCPUs (AMD EPYC).", "HSE06 single point with band energies (20 atoms, 36 k-points, bands at 6 k-points): 39 s on 16 vCPUs (AMD EPYC).", "HSE06 single point, 5 runs (cell with vacuum): from 29 s (40 atoms, 4 k-points) to 99 s (80 atoms, 2 k-points) on 16 vCPUs, summing to 4.8 min.", "Together these used 16 vCPU-hours.", "These runs were for 5 cuts of its faces together."]}}